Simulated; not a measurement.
{"material": "amorphous SiO₂/largely crystalline HfO₂ with an oxide layer of 75% Ba and 25% Nb", "family": "dipole layers between amorphous silica and largely crystalline hafnia", "design": {"dopant": "Nb", "codopant": "Ba", "share": 75}, "added_cations_1e14_per_cm2": {"Ba": 5.44, "Nb": 1.81}, "method": "Learned potentials made this structure. NEP89 quenched the two films, and PET-MAD relaxed them, and then, with every mass set to 25 u, melted the middle of the stack at 5000 K, held it at 3200 K for 4.5 ps, cooled it to 1400 K in 9 ps and then to 100 K, and relaxed it. r²SCAN at 500 eV (PAW, Γ point, dipole correction) then relaxed it for up to 12 steps, towards 0.12 eV/Å. Atoms tagged 0 stayed where the potentials put them, and those tagged 2 moved as one body. The undoped stacks' and crystalline oxides' values were calculated beforehand in the DFT code, with the same PAW files. A threshold shift is the vacuum step of a blank, which is the same stack with a layer of HfO₂, less this stack's.", "check_against_measurements": "This method missed its check: for six elements, differences between mean shifts were 0.32 V off, where 0.25 was allowed and predicting no change gives 0.44. That supports a large change's direction, and not its size. The other quantities are unchecked. No measured shift was compared for Ba. No measured shift was compared for Nb.", "limits": "There is no silicon channel, gate metal or fixed charge, and the layer was put at the interface by hand. The potentials have no explicit long-range electrostatics. PET-MAD's energies favour large dipoles more than r²SCAN's do, so it probably exaggerates differences between layers. The slab's free faces can set its gap. The melt's height is fixed by an assumed volume for each oxide, which the added thickness mostly repeats.", "note": "This is one small glass. Its step scatters from glass to glass by 0.6 to 1.2 V, depending on the layer, so only the mean of many is a prediction. A state's shares are as the DFT code divides it among the atoms, and another division would give other shares.", "zero_of_the_shifts": "The blank only adds HfO₂ to HfO₂, which should shift nothing, yet its vacuum step lies 0.26 ± 0.05 V from that of the stack with no layer, for an unknown cause. So the zero of these shifts is unsure by about that much, and those from the blank were mostly more negative than the measured ones.", "threshold_shift_of_all_cells_V": {"mean": -1.18, "standard_error": 0.075, "cells": 127, "mean_from_the_stack_with_no_layer": -0.92}, "r2SCAN": {"vacuum_step_hafnia_less_silica_eV": 0.211, "slab_gap_eV": 3.409, "highest_filled_state_shares": {"Si": 0.04, "O": 0.94, "Hf": 0.01, "Ba": 0.01, "Nb": 0.0}, "lowest_empty_state_shares": {"Si": 0.06, "O": 0.42, "Hf": 0.0, "Ba": 0.05, "Nb": 0.47}, "threshold_shift_V": -2.043, "largest_force_left_eV_per_angstrom": 0.082, "dopants": {"Ba": {"effective_coordination_number": 6.03, "oxygen_bond_angstrom": 2.758, "share_of_its_oxygens_on_Si": 0.32, "share_of_its_oxygens_on_Hf": 0.64}, "Nb": {"effective_coordination_number": 4.91, "oxygen_bond_angstrom": 1.934, "share_of_its_oxygens_on_Si": 0.55, "share_of_its_oxygens_on_Hf": 0.27}}, "Si_O_Si_bridges": 43, "oxygens_on_one_Si": 10, "O_O_bonds": 0}, "structure_from_the_learned_potentials": {"cell_angstrom": [10.5, 10.5, 30.0], "elements": "Si O O O O Si O Si O O O O O O O O Si O O O O Si Si O Si Si Si Si O O O O O O O O O Si O O O Si Si O O O Si O Si Si Si Si O O Si O O O O O O O Si Si O O Si Si O Si O O Hf O O O Hf O O Hf O Hf Hf Hf O O O Hf Hf Hf O O O O O O O O O O O Hf O Hf Hf O O O Hf Hf O Hf O Hf O O O O O Hf Hf O O O O O Hf O O O O Hf Hf O Hf O O O O O O O Hf Hf O O O Ba O Ba Ba O O O Ba Ba O O Nb O Nb Ba O", "tags": "1111100110011010000000000111011101111111110010011001101101101011000000012121111111212112121212121221222211211111112122222122211122122111222212221111111111111111111", "positions_angstrom": [[2.575, 9.694, 10.986], [2.058, 5.689, 14.967], [7.264, 9.832, 12.322], [1.464, 0.182, 10.279], [3.911, 10.454, 10.394], [8.188, 0.898, 6.912], [1.486, 5.811, 5.263], [4.035, 9.075, 13.708], [5.316, 3.67, 15.365], [5.612, 6.841, 7.259], [10.018, 4.666, 8.522], [8.024, 3.073, 9.952], [6.08, 4.062, 11.528], [2.063, 1.444, 7.883], [10.124, 2.804, 13.926], [3.98, 1.221, 5.934], [5.26, 0.381, 6.505], [0.76, 6.857, 7.578], [5.217, 0.581, 8.105], [10.128, 4.132, 6.016], [8.543, 2.496, 7.238], [6.962, 6.324, 8.058], [1.515, 7.2, 6.172], [6.756, 0.891, 6.1], [4.861, 9.972, 9.213], [1.41, 6.897, 11.013], [9.386, 2.292, 10.437], [8.692, 2.249, 14.631], [9.312, 0.175, 5.937], [4.344, 10.325, 14.6], [8.861, 9.217, 10.371], [2.217, 6.41, 12.299], [3.102, 7.544, 6.386], [9.76, 9.39, 12.882], [9.01, 1.1, 11.444], [2.114, 8.234, 10.451], [6.257, 9.411, 9.797], [0.05, 3.856, 12.793], [2.867, 9.604, 12.559], [10.278, 1.71, 9.195], [6.446, 5.325, 9.27], [6.94, 8.467, 13.15], [1.259, 4.335, 5.976], [4.125, 8.691, 8.52], [1.618, 5.712, 9.855], [7.865, 5.227, 7.192], [2.407, 1.551, 6.252], [8.42, 5.389, 10.867], [9.063, 6.322, 11.994], [0.943, 5.465, 8.399], [9.067, 4.085, 7.271], [7.749, 9.168, 9.217], [3.591, 0.97, 18.813], [0.387, 9.993, 7.802], [8.78, 10.036, 11.793], [8.861, 0.665, 14.697], [1.448, 0.438, 5.556], [1.689, 4.001, 12.953], [10.362, 3.3, 11.279], [7.754, 7.709, 8.49], [4.117, 4.929, 13.262], [8.077, 10.421, 8.257], [7.211, 4.435, 10.444], [2.575, 5.356, 13.494], [0.643, 8.482, 5.619], [5.111, 9.277, 6.18], [0.287, 9.986, 6.178], [4.492, 8.036, 7.064], [2.027, 2.975, 5.519], [0.948, 0.635, 8.803], [1.867, 4.512, 7.479], [9.758, 5.26, 13.053], [8.4, 9.855, 23.199], [2.77, 9.294, 16.832], [4.519, 9.848, 24.685], [8.507, 6.358, 21.057], [7.478, 9.528, 18.067], [5.972, 0.04, 17.201], [8.444, 0.697, 18.876], [2.057, 6.814, 19.376], [0.966, 8.534, 19.589], [4.722, 8.192, 20.685], [0.565, 1.094, 24.296], [1.69, 7.886, 15.677], [7.285, 1.106, 22.916], [1.766, 2.47, 17.184], [0.515, 6.257, 20.594], [5.817, 1.101, 24.309], [4.302, 9.782, 17.935], [3.157, 6.34, 23.205], [6.299, 7.776, 17.924], [1.71, 9.842, 24.723], [5.686, 9.852, 19.807], [4.519, 6.343, 24.687], [3.341, 6.473, 21.038], [1.712, 6.339, 24.724], [0.803, 9.764, 15.22], [6.965, 6.355, 24.737], [1.714, 2.84, 24.723], [0.538, 4.036, 19.198], [4.569, 4.599, 22.722], [0.568, 8.092, 24.3], [4.566, 1.096, 22.724], [0.566, 4.592, 24.299], [9.456, 1.146, 20.547], [0.752, 1.424, 19.888], [4.522, 2.851, 24.678], [8.553, 8.056, 19.109], [9.668, 4.697, 20.451], [9.851, 8.013, 20.614], [3.175, 4.684, 19.039], [4.575, 1.122, 20.604], [3.256, 2.759, 20.982], [2.083, 2.823, 19.076], [9.812, 1.106, 22.712], [3.745, 8.007, 18.953], [9.817, 8.1, 22.716], [4.57, 8.091, 22.727], [9.77, 9.855, 24.67], [5.816, 4.602, 24.311], [8.403, 6.355, 23.205], [7.813, 7.208, 12.489], [7.288, 8.103, 22.919], [6.965, 2.853, 24.731], [6.962, 9.853, 24.728], [3.519, 9.833, 21.181], [4.713, 4.601, 20.357], [5.686, 2.761, 20.236], [2.039, 1.092, 22.908], [9.771, 6.35, 24.678], [8.718, 2.93, 21.039], [8.401, 2.856, 23.2], [3.155, 9.842, 23.206], [8.906, 9.802, 21.152], [7.204, 6.422, 19.179], [3.297, 7.861, 14.502], [9.814, 4.603, 22.716], [2.043, 8.09, 22.915], [7.287, 4.608, 22.921], [2.039, 4.591, 22.91], [8.917, 9.434, 16.732], [9.773, 2.851, 24.672], [5.818, 8.099, 24.314], [3.155, 2.843, 23.201], [10.244, 7.487, 15.162], [1.74, 6.74, 17.387], [5.33, 8.3, 13.021], [3.557, 3.504, 10.846], [8.576, 4.999, 18.778], [0.57, 10.493, 17.737], [2.533, 1.424, 14.818], [5.868, 6.467, 20.688], [10.338, 7.069, 11.302], [5.813, 4.979, 18.634], [0.016, 4.656, 16.607], [4.45, 5.921, 16.614], [4.432, 2.254, 12.959], [7.406, 2.746, 13.707], [9.432, 9.227, 14.872], [7.551, 8.547, 14.626], [5.6, 3.463, 13.57], [6.814, 2.677, 17.733], [8.657, 2.977, 16.052]]}, "structure_after_r2SCAN": {"cell_angstrom": [10.5, 10.5, 30.0], "elements": "Si O O O O Si O Si O O O O O O O O Si O O O O Si Si O Si Si Si Si O O O O O O O O O Si O O O Si Si O O O Si O Si Si Si Si O O Si O O O O O O O Si Si O O Si Si O Si O O Hf O O O Hf O O Hf O Hf Hf Hf O O O Hf Hf Hf O O O O O O O O O O O Hf O Hf Hf O O O Hf Hf O Hf O Hf O O O O O Hf Hf O O O O O Hf O O O O Hf Hf O Hf O O O O O O O Hf Hf O O O Ba O Ba Ba O O O Ba Ba O O Nb O Nb Ba O", "tags": "1111100110011010000000000111011101111111110010011001101101101011000000012121111111212112121212121221222211211111112122222122211122122111222212221111111111111111111", "positions_angstrom": [[2.58, 9.708, 10.98], [2.034, 5.809, 14.994], [7.242, 9.872, 12.307], [1.46, 0.184, 10.273], [3.91, 10.469, 10.379], [8.188, 0.898, 6.912], [1.486, 5.811, 5.263], [4.072, 9.147, 13.698], [5.256, 3.818, 15.447], [5.612, 6.841, 7.259], [10.018, 4.666, 8.522], [8.049, 3.145, 9.961], [6.093, 4.163, 11.557], [2.063, 1.444, 7.883], [10.119, 2.944, 14.001], [3.98, 1.221, 5.934], [5.26, 0.381, 6.505], [0.76, 6.857, 7.578], [5.217, 0.581, 8.105], [10.128, 4.132, 6.016], [8.543, 2.496, 7.238], [6.962, 6.324, 8.058], [1.515, 7.2, 6.172], [6.756, 0.891, 6.1], [4.861, 9.972, 9.213], [1.41, 6.944, 11.004], [9.399, 2.34, 10.449], [8.672, 2.425, 14.706], [9.312, 0.175, 5.937], [4.457, 10.431, 14.495], [8.854, 9.244, 10.384], [2.206, 6.495, 12.31], [3.102, 7.544, 6.386], [9.754, 9.501, 12.902], [8.971, 1.146, 11.422], [2.141, 8.252, 10.413], [6.255, 9.409, 9.79], [0.061, 3.932, 12.828], [2.882, 9.61, 12.542], [10.298, 1.741, 9.206], [6.451, 5.341, 9.27], [6.939, 8.523, 13.164], [1.259, 4.335, 5.976], [4.125, 8.691, 8.52], [1.609, 5.736, 9.857], [7.865, 5.227, 7.192], [2.407, 1.551, 6.252], [8.43, 5.477, 10.854], [9.076, 6.4, 11.99], [0.943, 5.465, 8.399], [9.067, 4.085, 7.271], [7.752, 9.169, 9.226], [3.467, 1.286, 18.872], [0.387, 9.993, 7.802], [8.762, 10.089, 11.8], [8.778, 0.832, 14.658], [1.448, 0.438, 5.556], [1.698, 4.097, 12.969], [10.367, 3.33, 11.325], [7.754, 7.709, 8.49], [4.107, 5.067, 13.283], [8.077, 10.421, 8.257], [7.227, 4.497, 10.472], [2.554, 5.463, 13.534], [0.643, 8.482, 5.619], [5.111, 9.277, 6.18], [0.287, 9.986, 6.178], [4.492, 8.036, 7.064], [2.027, 2.975, 5.519], [0.948, 0.635, 8.803], [1.867, 4.512, 7.479], [9.78, 5.349, 13.045], [8.214, 10.23, 23.278], [2.774, 9.685, 16.809], [4.334, 10.223, 24.764], [8.319, 6.727, 21.117], [7.415, 9.892, 18.09], [5.896, 0.446, 17.298], [8.371, 1.024, 18.919], [1.898, 7.162, 19.456], [0.77, 8.874, 19.624], [4.536, 8.575, 20.783], [0.38, 1.469, 24.375], [1.672, 8.204, 15.731], [7.099, 1.481, 22.994], [1.691, 2.834, 17.269], [0.33, 6.608, 20.633], [5.631, 1.476, 24.388], [4.259, 10.094, 18.031], [2.972, 6.714, 23.284], [6.076, 8.224, 18.051], [1.525, 10.216, 24.802], [5.519, 10.232, 19.942], [4.334, 6.718, 24.765], [3.146, 6.85, 21.12], [1.526, 6.714, 24.802], [0.749, 10.024, 15.26], [6.779, 6.73, 24.816], [1.529, 3.215, 24.801], [0.344, 4.365, 19.254], [4.384, 4.974, 22.8], [0.382, 8.467, 24.379], [4.38, 1.471, 22.803], [0.381, 4.967, 24.378], [9.323, 1.501, 20.63], [0.615, 1.757, 19.954], [4.337, 3.226, 24.757], [8.388, 8.411, 19.172], [9.477, 5.059, 20.505], [9.675, 8.375, 20.691], [2.994, 5.069, 19.127], [4.394, 1.475, 20.681], [3.074, 3.136, 21.045], [1.915, 3.188, 19.169], [9.627, 1.481, 22.791], [3.542, 8.394, 19.06], [9.631, 8.475, 22.795], [4.384, 8.466, 22.806], [9.584, 10.23, 24.749], [5.63, 4.976, 24.39], [8.217, 6.73, 23.284], [7.831, 7.269, 12.514], [7.102, 8.478, 22.998], [6.78, 3.228, 24.81], [6.776, 10.228, 24.807], [3.322, 10.209, 21.26], [4.533, 4.962, 20.458], [5.509, 3.133, 20.339], [1.853, 1.466, 22.987], [9.585, 6.725, 24.757], [8.559, 3.284, 21.088], [8.215, 3.231, 23.279], [2.97, 10.217, 23.285], [8.738, 10.166, 21.219], [7.013, 6.812, 19.279], [3.283, 8.017, 14.571], [9.628, 4.978, 22.794], [1.857, 8.465, 22.994], [7.102, 4.983, 22.999], [1.853, 4.966, 22.988], [8.843, 9.705, 16.756], [9.587, 3.226, 24.751], [5.633, 8.474, 24.392], [2.97, 3.218, 23.28], [10.248, 7.716, 15.24], [1.687, 7.081, 17.422], [5.335, 8.296, 13.035], [3.61, 3.643, 10.938], [8.392, 5.39, 18.831], [0.508, 10.838, 17.801], [2.705, 1.559, 15.009], [5.682, 6.848, 20.78], [10.343, 7.145, 11.278], [5.645, 5.345, 18.741], [-0.08, 4.971, 16.633], [4.257, 6.105, 16.726], [4.463, 2.401, 13.048], [7.424, 2.999, 13.783], [9.39, 9.438, 14.914], [7.559, 8.651, 14.632], [5.597, 3.639, 13.667], [6.778, 3.052, 17.901], [8.656, 3.11, 16.147]]}, "run_times": ["melt and quench of 2 cells with the learned potential PET-MAD, 64 runs (163 atoms): 2,901 to 10,385 s each on 4 vCPUs (AMD EPYC, Intel Xeon).", "r²SCAN relaxation, 127 runs (163 atoms): 127 to 1,508 s each on 16 vCPUs (AMD EPYC, Intel Xeon).", "HSE06 single point, 4 runs (163 atoms): 476 to 915 s each on 16 vCPUs (AMD EPYC, Intel Xeon)."]}